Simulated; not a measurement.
{"material": "amorphous W₇₈Ti₂₂", "nominal_atomic_percent": {"Ti": 22.0, "W": 78.0}, "how_its_cells_were_made": "The learned potential PET-MAD-S 1.6 cooled 6 melts of about 100 atoms (starting temperature 2900 to 3200 K) at 23 to 76 K/ps, with its pressure corrected to DFT's, to 45% of their starting temperature, and then to 300 K in a few ps. VASP, in r²SCAN at one k-point, without spin, then relaxed each glass's atoms and volume at 0 K. So fast a quench leaves more disorder than a real glass has, and the composition may really crystallise or unmix.", "cell": "Number 6 of 6. One cell's values scatter about the glass's.", "atoms_in_the_cell": {"Ti": 22, "W": 78}, "structure": {"method": "A learned potential's quench, relaxed in r²SCAN by VASP.", "cubic_cell_side_angstrom": 11.813, "positions_angstrom": {"Ti": [[0.98, 7.02, 8.43], [3.55, 6.31, 9.54], [4.25, 1.94, 3.01], [10.8, 10.06, 5.21], [2.35, 8.47, 2.08], [7.84, 2.89, 10.57], [3.54, 6.02, 0.82], [11.66, 9.25, 9.96], [8.81, 3.02, 3.4], [6.04, 6.96, 11.54], [6.97, 8.86, 4.16], [11.06, 2.81, 5.44], [9.89, 5.92, 2.06], [4.03, 3.8, 8.38], [2.22, 2.67, 6.22], [8.29, 6.8, 6.5], [10.67, 11.49, 7.8], [8.62, 5.77, 11.25], [5.23, 9.06, 1.87], [7.63, 7.78, 9.03], [5.28, 6.55, 2.69], [6.34, 10.55, 8.66]], "W": [[6.91, 1.71, 1.79], [1.29, 4.41, 8.93], [5.39, 6.25, 5.24], [7.27, 4.72, 1.34], [9.59, 3.35, 0.6], [7.48, 10.58, 1.52], [6.03, 8.51, 6.72], [7.53, 0.24, 11.02], [2.99, 11.2, 2.61], [0.36, 0.86, 1.04], [10.75, 0.78, 3.61], [0.96, 0.03, 10.14], [0.15, 2.05, 8.18], [6.11, 3.92, 3.55], [0.01, 7.89, 3.48], [10.4, 3.96, 9.8], [3.97, 10.21, 7.12], [4.75, 1.08, 7.51], [10.96, 4.99, 7.2], [2.64, 1.91, 9.3], [3.95, 11.27, 9.95], [0.88, 9.56, 7.31], [5.26, 1.87, 10.19], [5.0, 8.42, 9.13], [3.65, 0.3, 5.14], [8.29, 11.55, 3.78], [8.43, 9.85, 6.75], [9.0, 10.17, 9.48], [2.63, 5.32, 6.58], [5.0, 3.32, 0.79], [1.03, 4.6, 4.44], [2.06, 0.02, 7.64], [0.44, 7.24, 5.88], [5.61, 11.38, 3.34], [5.04, 11.75, 0.69], [9.38, 0.81, 1.35], [9.75, 9.48, 2.44], [4.94, 3.54, 5.92], [8.98, 8.5, 11.52], [2.72, 6.94, 4.26], [9.41, 2.58, 7.89], [9.43, 7.93, 4.49], [1.57, 7.17, 11.2], [1.5, 1.75, 3.5], [6.57, 1.68, 4.89], [11.31, 3.41, 2.47], [0.56, 0.37, 5.57], [3.87, 8.67, 11.53], [7.8, 0.66, 8.34], [10.53, 10.73, 11.8], [6.3, 11.12, 5.93], [0.55, 2.7, 11.06], [6.62, 3.05, 7.97], [3.26, 7.74, 6.86], [10.32, 5.33, 4.66], [4.36, 9.18, 4.46], [10.33, 8.31, 7.6], [8.27, 5.08, 8.62], [0.39, 10.55, 2.63], [9.05, 0.93, 5.87], [1.74, 10.22, 0.19], [6.54, 9.54, 11.17], [7.75, 7.63, 1.8], [2.47, 9.16, 9.37], [3.5, 4.44, 3.69], [8.12, 4.08, 5.9], [2.89, 1.3, 0.28], [5.73, 5.83, 7.72], [7.75, 5.92, 3.89], [11.69, 5.18, 11.76], [10.54, 6.75, 9.79], [1.86, 9.66, 4.86], [10.12, 1.07, 10.3], [5.82, 4.66, 10.33], [2.02, 3.53, 1.56], [1.05, 5.91, 2.13], [3.05, 3.99, 10.92], [11.52, 8.2, 0.81]]}}, "density": {"method": "The volume that VASP's r²SCAN gave after the learned potential's quench.", "known_error": "Against 31 measured amorphous metals it was 3% high on average, and its root-mean-square error in a change was 9%.", "g_per_cm3": 15.5}, "resistivity": {"method": "Calculated by the Kubo–Greenwood formula, in r²SCAN without spin, by our plane-wave PAW DFT code, at 500 eV on a shifted 3×3×3 mesh. The formula's delta function is broadened to a half-width of 0.1 eV at 1/e of its height. The conductivity is averaged over the axes. The structure is VASP's relaxed one, with no thermal motion, so the temperature enters only by the Fermi function. Spin–orbit coupling, localisation beyond the cell, and a real sample's impurities, voids and surfaces are left out.", "known_error": "It narrowly missed our bar on 93 measured amorphous metals with under 40% of Mn, Fe and Co. It was about 10% low on average, and the root-mean-square error of the logarithm was 26% (32% among films), against 53% for one constant. By a split made afterwards, the 71 that are based on transition metals give 21% against 28%, with 83% of clearly different pairs in the right order, where our bar is 85%. All ten that measure over 300 µΩ cm came out at 0.4 to 0.7 of that. Only one of the 93 held nitrogen, and none was a boride or phosphide of an early transition metal.", "cautions": ["Some of these results are doubtful; see the notes after them."], "at_300_k_microohm_cm": 138.0, "at_other_broadenings_microohm_cm": {"0.05 eV": 139.0, "0.2 eV": 139.0, "0.4 eV": 136.0}, "notes_on_the_results": {"cautions": ["In this cell, Bragg reflections are stronger than in most of our glasses, and such partial order can lower the resistivity.", "Among the checked alloys that were calculated at 100 to 200 µΩ cm, one constant did as well as this method (22%), so a small difference from another such alloy may not be real."]}}, "density_of_states": {"method": "Our sums over the same levels, in r²SCAN without spin, by our plane-wave PAW DFT code, each broadened by exp(−x²/s²) with s = 0.15 eV, and counting both spins.", "known_error": "It wasn't checked against measurements. A measured Sommerfeld coefficient is larger than the bare one, by the electrons' coupling to vibrations and spins.", "at_the_fermi_level_per_ev_and_atom": 0.82}, "run_times": ["r²SCAN ground state and Kubo–Greenwood sums in our DFT code (100 atoms): 433 s on 16 vCPUs (AMD EPYC)."]}